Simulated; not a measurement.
{"formula": "NH4TiOF3", "space_group": "Pma2", "property": "Pockels effect", "method": {"name": "r²SCAN perturbation theory for χ⁽²⁾, the Raman tensors and the Born charges, and r²SCAN+rVV10 finite displacements for the vibrations at Γ, in a clamped cell at 0 K and at low optical frequency", "program": "The DFT code, with our own scripts for combining those by Veithen, Gonze and Ghosez's formula", "known_error": "In our tests of χ⁽²⁾, from which the electrons' part follows, on 17 crystals with gaps over 1.5 eV in r²SCAN, a main entry was typically 15% from the one measured with infrared light and at worst 3 times it, in NaNO₂, and small entries were far rougher."}, "notes": ["The electrons' response keeps r²SCAN's own gap, which is about 3.4 eV on its k-mesh, though a mesh can miss the band edges. The electrons' part of r doesn't rest on the vibrations, and is given for its own best directions.", "The groups that contain hydrogen are held in one orientation here. In a real crystal such groups often turn or are disordered, which can average their share of the effect away.", "The remaining notes are on the crystal's structure and ground state.", "In a wide-gap oxide of Ti, V, Nb, Ta, Mo or W, the gap in r²SCAN+rVV10 is typically 0 to 15% below the measured edge of absorption, by our tests."], "values": {"largest_r_pm_per_V": null, "largest_n3r_pm_per_V": null, "largest_n3r_over_the_permittivity_along_the_field_pm_per_V": null, "largest_electrons_part_pm_per_V": 1.18, "refractive_indices_for_light_polarised": {"along a": 2.07, "along b": 1.628, "along c": 1.614}}, "structure": {"cell": {"a": 7.245, "b": 6.237, "c": 3.904}, "sites": [["N", "2c", 0.25, 0.4238, 0], ["H", "2c", 0.25, 0.291, 0.1622], ["H", "2c", 0.25, 0.5604, 0.1455], ["H", "4d", 0.1369, 0.4195, 0.8425], ["Ti", "2a", 0, 0, 0.4992], ["O", "2c", 0.25, 0.07, 0.4602], ["F", "2a", 0, 0, 0.9923], ["F", "4d", 0.0534, 0.705, 0.52]], "relaxed_in": "r²SCAN+rVV10", "starting_structure": "a calculated one from the Open Quantum Materials Database"}, "ground_state": {"method": "r²SCAN+rVV10", "program": "dft", "energy_above_hull_meV_per_atom": 44, "magnetic_order": "none"}, "notes_on_the_results": {"notes": ["No r is given. A vibration at Γ is imaginary, at 214i cm⁻¹, so in r²SCAN+rVV10 the crystal would distort, unless zero-point motion or heat holds it. The ions' response is given only at a minimum. That vibration's kinetic energy is 58% Ti, 24% F and 15% O. Moving the atoms along the vibration at 214i cm⁻¹ would lower the space group to Pc."]}, "run_times": {"this_property": ["r²SCAN DFPT Raman tensors and χ⁽²⁾ with their ground state (20 atoms, 36 k-points, 140-point k-mesh for the density and further k-points of its own for the field's response): 2.3 min on 16 vCPUs (AMD EPYC).", "r²SCAN+rVV10 finite-difference Γ-point phonons with their ground state (20 atoms, 54 k-points): 85 s on 16 vCPUs (AMD EPYC).", "r²SCAN DFPT permittivity and Born charges with their ground state (20 atoms, 54 k-points, further k-points of its own for the field's response): 26 s on 16 vCPUs (AMD EPYC).", "Together these used 66 vCPU-minutes."]}}